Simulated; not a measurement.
{"formula": "C2HN3", "space_group": "Cmc2_1", "property": "band gap under pressure", "method": {"name": "r²SCAN, from cells of slightly less and more volume with the shape and atoms relaxed, at 0 K", "program": "dft", "known_error": "In our tests of r²SCAN on nine mostly stiff crystals without moments, the gap's dE/d ln V was on average 1.0 eV from the measured one and its dE/dP 7 meV per GPa, though a soft crystal's error per GPa can be many times that."}, "notes": ["The remaining notes are on the crystal's structure and ground state.", "The gap in r²SCAN is typically 20 to 30% too narrow, by our tests."], "caution": "Some of these results are doubtful; see the notes after them.", "structure": {"cell": {"a": 7.628, "b": 4.489, "c": 4.035}, "sites": [["C", "8b", 0.171, 0.1595, 0], ["H", "4a", 0, 0.3872, 0.2992], ["N", "4a", 0, 0.2814, 0.0748], ["N", "8b", 0.1983, 0.1355, 0.6423]], "relaxed_in": "r²SCAN", "starting_structure": "a calculated one from the Open Quantum Materials Database"}, "values": {"gap_slope_with_pressure_meV_per_GPa": -2.2, "gap_slope_with_log_volume_eV": 0.6, "least_direct_gap_slope_with_log_volume_eV": 1.69, "hydrostatic_bulk_modulus_GPa": 273}, "measured": ["Measured: bulk modulus 258 GPa (defect wurtzite)."], "ground_state": {"method": "r²SCAN", "program": "dft", "energy_above_hull_meV_per_atom": 336, "band_gap_eV": 4.99, "magnetic_order": "none"}, "notes_on_the_results": {"notes": ["With 2% less and more volume (steps of 0.02 in ln V), and the shape and atoms relaxed, the pressure changes by +5.64 and −5.26 GPa, which is a bulk modulus of 273 GPa. Each 1% of volume changes a by 0.35%, b by 0.40% and c by 0.25%.", "The r²SCAN gap changes by −14 meV when squeezed and by +10 meV when stretched, so dE/d ln V is 0.60 eV and dE/dP is −2.2 meV per GPa.", "The least direct gap changes by −37 meV when squeezed and by +30 meV when stretched, so its dE/d ln V is 1.69 eV and its dE/dP is −6.2 meV per GPa.", "A slope of under 1 eV in the volume is within the method's error, so even its sign is unsure.", "The remaining notes are on the crystal's structure and ground state.", "Another structure of this formula, one from the Materials Project in space group P-1, whose strongest bonds, judged by their lengths, form chains, lies 261 meV per atom below the crystal."]}, "run_times": {"this_property": ["r²SCAN relaxation in a fixed cell, 6 runs (12 atoms, 576 k-points): from 6 s (3 steps) to 18 s (6 steps) on 16 vCPUs (Intel Xeon), summing to 60 s.", "r²SCAN single point with band energies, 3 runs (12 atoms, 120 k-points, bands at 58 k-points): 11 to 12 s each on 4 vCPUs (Intel Xeon), summing to 34 s.", "Together these used 18 vCPU-minutes."]}}